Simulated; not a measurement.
{"subject": "A step of wet etching: the Si–O bond of SiF₃–OSi(OSiH₃)₃, attacked in water by F⁻, with 3 further water molecules", "context": "The cluster is a free molecule that stands for one site of SiO₂, with no lattice to hold it. The etchant is met in ammonium fluoride and buffered HF. Clusters and etchants are crossed systematically, so this needn't be a workable etch, and one step's rate isn't a film's etch rate.", "cluster_smiles": "F[Si:1](F)(F)[O:2][Si](O[SiH3])(O[SiH3])O[SiH3]", "etchant_smiles": "[F-:3]", "numbered_atoms": "1 is the centre, 2 leaves it, and 3 or an atom like it attacks. Protons on N, O, S and halogens are free to move, so the names are of the starting forms.", "total_charge": -1, "method": {"search": "A learned potential (OrbMol-v2), with a correction for the solvent that we fitted to DFT, searched at random for the complexes, intermediates and saddles, with protons passing directly or by way of the other molecules. It kept only paths on which the named etchant breaks the named bond, though a water may bind the centre too, and which leave the cluster's other bonds whole. So an attack by another of the molecules, on another bond or on a capping group may be faster. Most of that search ran on a quicker network that we taught to copy the potential, which then refined the lowest. All structures are closed shells, so no path by way of radicals, or of the solid's own electrons and holes, was searched.", "structures_and_vibrations": "B3LYP-D4 in PySCF, in a C-PCM continuum of water with SMD's radii (but at least 2 Å for metals), then converged the lowest candidates, followed each saddle downhill to both its ends by relaxations in short steps, and gave the vibrations, by differences of its forces. Its basis is def2-SVP on H to F, and def2-TZVP on heavier atoms without the main groups' f functions, with diffuse functions on N, chalcogens and halogens. Every structure, vibration and energy here is from DFT or beyond. ", "energies": "Final energies are single points by PySCF, in the def2-TZVPD basis with density fitting, in SMD's continuum of water at 25 °C, with SMD18's radii for Br and I and at least 2 Å for each metal. Elements past Kr have def2's scalar-relativistic core potentials, and there is no other relativity, no spin–orbit coupling and no counterpoise correction. The second continuum is C-PCM, with 1.2 times the van der Waals radii (1.32 Å for H, and at least 2.4 Å for metals) and no surface tensions. The values in a vacuum are on the same structures. There most ions with two or more negative charges don't bind their last electrons, which only the basis holds in. CCSD(T) is a composite estimate of its basis limit in a vacuum, with ωB97M-V's solvation energy added: Hartree–Fock in quadruple zeta, MP2's correlation extrapolated from triple and quadruple zeta (both by PySCF), and Psi4's DLPNO-CCSD(T) less its local MP2 in triple zeta, with its normal cut-offs, but for a tight one on pairs and looser ones on triples. The bases are jun-cc-pV(n+d)Z for H, B to F and Al to Cl, cc-pwCVnZ for the d block, and aug-cc-pwCVnZ less its highest diffuse shell for the heavier p block, with core potentials from Cu on. The d block's outer cores and the heavier p block's d shells are correlated, and other cores are frozen. On 14 small reactions of ours, the local approximation was 0.014 eV (0.6% of their mean size) from canonical CCSD(T) on average, and at most 0.04 eV (3%), and bound every complex a little too weakly.", "charges_and_bond_orders": "Charges, Wiberg's bond orders (both in intrinsic atomic orbitals) and frontier levels are ωB97M-V's in SMD. Atoms are numbered by their lines in that point's own structure, and angles are in degrees.", "free_energies": "A free energy adds to each method's energy the zero-point and thermal terms of a rigid rotor and harmonic oscillator, with Grimme's free-rotor entropy for soft modes, at 1 mol/L. Each state is the lowest arrangement that was found for it, with no symmetry number or entropy of conformers, so values are for one bond. Changes of conformer and of hydrogen bonds, the moves of protons away from an intermediate's centre or within the reactants' and products' complexes, and a metal's uptake of water are all taken to be fast.", "barriers_and_rates": "The barrier is the largest rise in free energy along the path, from the separate reactants, their complex, or any intermediate that is reached before that rise's top. B3LYP-D4, with estimated thermal terms, judges which minima off the path are so reached. But where such a minimum seemed deep enough to raise the barrier, and its way in lay within about 30 kJ/mol of that top, ωB97M-V at 25 °C settles it for all methods. Every method's barrier is along the path that is lowest by ωB97M-V, which needn't be its own lowest. Rates are Eyring's, with no tunnelling or recrossing. The continuum is that of pure water at 25 °C at every temperature, which is a rough stand-in for a hot or concentrated bath, and its own entropy is counted in the energy. Bringing molecules together costs a gas's entropy here, so a barrier from the separate reactants probably grows too fast with temperature, by roughly 15 kJ/mol in 100 K, and these rates give no reliable activation energy."}, "known_errors": "These calculations missed their check against measurements, in every method. On 31 measured rates of molecules in water, ωB97M-V's barriers are 13 kJ/mol (17%) off on average, which is over a hundredfold in rate. It orders 49 of 53 clearly different pairs of molecules' rates rightly, but its differences are about as far off as the measured ones are large. Against 19 etch rates of Si, Ge and their compounds, each taken as one site's barrier, it's 27 kJ/mol (30%) off, and orders only 16 of 21 clear pairs rightly, so it doesn't predict selectivities. Its 22 activation energies are 30 kJ/mol (51%) too low on average. No molecule tested an oxidation, fluoride's attack on Si, or any bond of Si or Ge but Si–O, and nothing tested HfO₂, ZrO₂, a low-k film or any III–V compound but AlN. For Si–O bonds, ωB97M-V's barriers are 13 kJ/mol (19%) too high on average for four methylsiloxanes with H₃O⁺ and OH⁻, but 30 (30%) too low against six etch rates of silica. In our own tests, three new searches in place of the one, with an earlier and less thorough way of following them up, moved 102 barriers by 4 kJ/mol (6%) on average, 13 of them by over 10, and by at most 26. Converging and vibrating the structures again in a triple-zeta basis on every atom moved 21 smaller cases' barriers by 1.2 kJ/mol (1.4%) on average, and by at most 4. The forces leave out the grid's response. Adding it, on a finer grid, moved 34 structures' free energies by 0.3 kJ/mol on average (0.4% of a typical barrier), and by at most 3.", "separate_reactants": {"about": "The zero of every level is the cluster alone at 1 mol/L, and the etchant together with its waters at 1 mol/L, each in the continuum.", "cluster": {"centre": "Si2", "centre's_charge": 2.15, "centre's_neighbours": [{"atoms": "Si2–O5", "group": "O(Si), which leaves", "length_ang": 1.575, "bond_order": 0.79, "charge": -1.02, "hydrogen_bonds_accepted": 0}, {"atoms": "Si2–F1", "group": "F", "length_ang": 1.583, "bond_order": 0.67, "charge": -0.56, "hydrogen_bonds_accepted": 0, "angle_from_the_leaving_atom": 112}, {"atoms": "Si2–F3", "group": "F", "length_ang": 1.584, "bond_order": 0.66, "charge": -0.56, "hydrogen_bonds_accepted": 0, "angle_from_the_leaving_atom": 112}, {"atoms": "Si2–F4", "group": "F", "length_ang": 1.583, "bond_order": 0.67, "charge": -0.56, "hydrogen_bonds_accepted": 0, "angle_from_the_leaving_atom": 112}], "highest_filled_eV": -11.067, "lowest_empty_eV": 0.544}, "etchant_with_its_waters": {"molecules": "F⁻ + 3 H₂O", "highest_filled_eV": -11.043, "imaginary_modes_counted_as_real_per_cm": ["44i"]}}, "mechanism": "associative: the centre takes a new group, and the bond breaks afterwards", "lowest_path_found": [{"point": "the reactants' complex", "molecules": "Si₅H₉O₄F₃ + F⁻ + 3 H₂O", "free_energy_at_25_C_kJ_per_mol": {"ωB97M-V": 28.5, "PBE0-D3(BJ)": 39.5, "r²SCAN-D4": 25.2, "LC-ωPBE-D3(BJ)": 41.6, "ωB97M-V in C-PCM": 26.6}, "energy_without_thermal_terms_by_ωB97M-V_kJ_per_mol": -50.4, "centre": "Si2", "centre's_charge": 2.12, "centre's_neighbours": [{"atoms": "Si2–O5", "group": "O(Si), which leaves", "length_ang": 1.579, "bond_order": 0.79, "charge": -1.01, "hydrogen_bonds_accepted": 0}, {"atoms": "Si2–F1", "group": "F", "length_ang": 1.583, "bond_order": 0.66, "charge": -0.56, "hydrogen_bonds_accepted": 0, "angle_from_the_leaving_atom": 113}, {"atoms": "Si2–F3", "group": "F", "length_ang": 1.584, "bond_order": 0.66, "charge": -0.56, "hydrogen_bonds_accepted": 0, "angle_from_the_leaving_atom": 116}, {"atoms": "Si2–F4", "group": "F", "length_ang": 1.597, "bond_order": 0.64, "charge": -0.58, "hydrogen_bonds_accepted": 0, "angle_from_the_leaving_atom": 109}], "imaginary_modes_counted_as_real_per_cm": ["6i"]}, {"point": "held point 1", "what": "No lower saddle was found for this part, in which Si2–F13 forms. In its place this is the structure relaxed with Si2–F13 held apart, from which DFT falls to the bonded side when it's let go.", "force_left_on_that_bond_eV_per_ang": 0.06, "free_energy_at_25_C_kJ_per_mol": {"ωB97M-V": 28.9, "PBE0-D3(BJ)": 35.4, "r²SCAN-D4": 25.7, "LC-ωPBE-D3(BJ)": 34.3, "ωB97M-V in C-PCM": 33.6}, "energy_without_thermal_terms_by_ωB97M-V_kJ_per_mol": -40.2, "centre": "Si2", "centre's_charge": 2.13, "centre's_neighbours": [{"atoms": "Si2–O5", "group": "O(Si), which leaves", "length_ang": 1.572, "bond_order": 0.79, "charge": -1.01, "hydrogen_bonds_accepted": 0}, {"atoms": "Si2–F1", "group": "F", "length_ang": 1.582, "bond_order": 0.67, "charge": -0.56, "hydrogen_bonds_accepted": 0, "angle_from_the_leaving_atom": 112}, {"atoms": "Si2–F3", "group": "F", "length_ang": 1.589, "bond_order": 0.66, "charge": -0.57, "hydrogen_bonds_accepted": 0, "angle_from_the_leaving_atom": 111}, {"atoms": "Si2–F4", "group": "F", "length_ang": 1.582, "bond_order": 0.67, "charge": -0.56, "hydrogen_bonds_accepted": 0, "angle_from_the_leaving_atom": 114}, {"atoms": "Si2–F13", "group": "F", "length_ang": 3.278, "bond_order": 0, "charge": -0.69, "hydrogen_bonds_accepted": 3, "angle_from_the_leaving_atom": 75}], "other_imaginary_modes_counted_as_real_per_cm": ["2i"]}, {"point": "intermediate 1", "what": "an adduct", "molecules": "Si₅H₉O₄F₄⁻ + 3 H₂O", "free_energy_at_25_C_kJ_per_mol": {"ωB97M-V": -40.1, "PBE0-D3(BJ)": -29.8, "r²SCAN-D4": -38.9, "LC-ωPBE-D3(BJ)": -31.1, "ωB97M-V in C-PCM": -39.9}, "energy_without_thermal_terms_by_ωB97M-V_kJ_per_mol": -124.3, "centre": "Si2", "centre's_charge": 2.04, "centre's_neighbours": [{"atoms": "Si2–O5", "group": "O(Si), which leaves", "length_ang": 1.65, "bond_order": 0.68, "charge": -1.02, "hydrogen_bonds_accepted": 0}, {"atoms": "Si2–F1", "group": "F", "length_ang": 1.7, "bond_order": 0.51, "charge": -0.61, "hydrogen_bonds_accepted": 1, "angle_from_the_leaving_atom": 91}, {"atoms": "Si2–F3", "group": "F", "length_ang": 1.638, "bond_order": 0.59, "charge": -0.59, "hydrogen_bonds_accepted": 1, "angle_from_the_leaving_atom": 118}, {"atoms": "Si2–F4", "group": "F", "length_ang": 1.63, "bond_order": 0.61, "charge": -0.59, "hydrogen_bonds_accepted": 0, "angle_from_the_leaving_atom": 122}, {"atoms": "Si2–F13", "group": "F", "length_ang": 1.699, "bond_order": 0.51, "charge": -0.62, "hydrogen_bonds_accepted": 0, "angle_from_the_leaving_atom": 92}]}, {"point": "saddle 1", "what": "Between the two ends of its descents, Si2–O14 forms.", "unstable_mode_per_cm": "81i", "that_mode_mostly_changes": ["Si2–O14"], "free_energy_at_25_C_kJ_per_mol": {"ωB97M-V": -24.2, "PBE0-D3(BJ)": -10.7, "r²SCAN-D4": -22.4, "LC-ωPBE-D3(BJ)": -13.4, "ωB97M-V in C-PCM": -22.2}, "energy_without_thermal_terms_by_ωB97M-V_kJ_per_mol": -107.6, "centre": "Si2", "centre's_charge": 2.03, "centre's_neighbours": [{"atoms": "Si2–O5", "group": "O(Si), which leaves", "length_ang": 1.687, "bond_order": 0.63, "charge": -1.0, "hydrogen_bonds_accepted": 1}, {"atoms": "Si2–F1", "group": "F", "length_ang": 1.675, "bond_order": 0.54, "charge": -0.63, "hydrogen_bonds_accepted": 0, "angle_from_the_leaving_atom": 89}, {"atoms": "Si2–F3", "group": "F", "length_ang": 1.631, "bond_order": 0.59, "charge": -0.61, "hydrogen_bonds_accepted": 0, "angle_from_the_leaving_atom": 108}, {"atoms": "Si2–F4", "group": "F", "length_ang": 1.649, "bond_order": 0.59, "charge": -0.61, "hydrogen_bonds_accepted": 0, "angle_from_the_leaving_atom": 147}, {"atoms": "Si2–F13", "group": "F", "length_ang": 1.697, "bond_order": 0.51, "charge": -0.61, "hydrogen_bonds_accepted": 0, "angle_from_the_leaving_atom": 89}, {"atoms": "Si2–O14", "group": "OH₂", "length_ang": 3.008, "bond_order": 0.06, "charge": -0.81, "hydrogen_bonds_accepted": 0, "angle_from_the_leaving_atom": 77}]}, {"point": "intermediate 2", "what": "an adduct", "molecules": "Si₅H₁₁O₅F₄⁻ + 2 H₂O", "free_energy_at_25_C_kJ_per_mol": {"ωB97M-V": -43.8, "PBE0-D3(BJ)": -27.0, "r²SCAN-D4": -43.0, "LC-ωPBE-D3(BJ)": -34.4, "ωB97M-V in C-PCM": -42.9}, "energy_without_thermal_terms_by_ωB97M-V_kJ_per_mol": -137.1, "centre": "Si2", "centre's_charge": 1.98, "centre's_neighbours": [{"atoms": "Si2–O5", "group": "O(Si), which leaves", "length_ang": 1.742, "bond_order": 0.54, "charge": -1.01, "hydrogen_bonds_accepted": 1}, {"atoms": "Si2–F1", "group": "F", "length_ang": 1.693, "bond_order": 0.51, "charge": -0.65, "hydrogen_bonds_accepted": 0, "angle_from_the_leaving_atom": 90}, {"atoms": "Si2–F3", "group": "F", "length_ang": 1.679, "bond_order": 0.53, "charge": -0.64, "hydrogen_bonds_accepted": 0, "angle_from_the_leaving_atom": 95}, {"atoms": "Si2–F4", "group": "F", "length_ang": 1.706, "bond_order": 0.49, "charge": -0.62, "hydrogen_bonds_accepted": 0, "angle_from_the_leaving_atom": 90}, {"atoms": "Si2–F13", "group": "F", "length_ang": 1.695, "bond_order": 0.52, "charge": -0.65, "hydrogen_bonds_accepted": 0, "angle_from_the_leaving_atom": 172}, {"atoms": "Si2–O14", "group": "OH₂", "length_ang": 1.933, "bond_order": 0.37, "charge": -0.69, "hydrogen_bonds_accepted": 0, "angle_from_the_leaving_atom": 87}]}, {"point": "saddle 2", "what": "Between the two ends of its descents, H26 moves from O16 to O15, H27 moves from O15 to O5 and H30 moves from O14 to O16.", "unstable_mode_per_cm": "343i", "that_mode_mostly_changes": ["O16–H26", "O15–H26"], "free_energy_at_25_C_kJ_per_mol": {"ωB97M-V": -3.7, "PBE0-D3(BJ)": 5.2, "r²SCAN-D4": -14.8, "LC-ωPBE-D3(BJ)": 1.3, "ωB97M-V in C-PCM": 0.3}, "energy_without_thermal_terms_by_ωB97M-V_kJ_per_mol": -89.3, "centre": "Si2", "centre's_charge": 1.96, "centre's_neighbours": [{"atoms": "Si2–O5", "group": "O(Si), which leaves", "length_ang": 1.821, "bond_order": 0.46, "charge": -0.98, "hydrogen_bonds_accepted": 1}, {"atoms": "Si2–F1", "group": "F", "length_ang": 1.697, "bond_order": 0.5, "charge": -0.66, "hydrogen_bonds_accepted": 0, "angle_from_the_leaving_atom": 89}, {"atoms": "Si2–F3", "group": "F", "length_ang": 1.705, "bond_order": 0.51, "charge": -0.65, "hydrogen_bonds_accepted": 0, "angle_from_the_leaving_atom": 89}, {"atoms": "Si2–F4", "group": "F", "length_ang": 1.726, "bond_order": 0.47, "charge": -0.62, "hydrogen_bonds_accepted": 0, "angle_from_the_leaving_atom": 88}, {"atoms": "Si2–F13", "group": "F", "length_ang": 1.711, "bond_order": 0.51, "charge": -0.66, "hydrogen_bonds_accepted": 0, "angle_from_the_leaving_atom": 178}, {"atoms": "Si2–O14", "group": "OH", "length_ang": 1.778, "bond_order": 0.53, "charge": -0.87, "hydrogen_bonds_accepted": 1, "angle_from_the_leaving_atom": 91}], "other_changing_bonds": [{"atoms": "O5–H27", "length_ang": 1.493, "bond_order": 0.19}, {"atoms": "O14–H30", "length_ang": 1.503, "bond_order": 0.2}, {"atoms": "O15–H26", "length_ang": 1.134, "bond_order": 0.49}, {"atoms": "O15–H27", "length_ang": 1.041, "bond_order": 0.63}, {"atoms": "O16–H26", "length_ang": 1.301, "bond_order": 0.34}, {"atoms": "O16–H30", "length_ang": 1.038, "bond_order": 0.64}]}, {"point": "intermediate 3", "what": "an adduct", "molecules": "Si₅H₁₁O₅F₄⁻ + 2 H₂O", "free_energy_at_25_C_kJ_per_mol": {"ωB97M-V": -15.5, "PBE0-D3(BJ)": 0.0, "r²SCAN-D4": -17.1, "LC-ωPBE-D3(BJ)": -4.8, "ωB97M-V in C-PCM": -19.3}, "energy_without_thermal_terms_by_ωB97M-V_kJ_per_mol": -104.9, "centre": "Si2", "centre's_charge": 1.98, "centre's_neighbours": [{"atoms": "Si2–O5", "group": "OH(Si), which leaves", "length_ang": 1.99, "bond_order": 0.32, "charge": -0.85, "hydrogen_bonds_accepted": 0}, {"atoms": "Si2–F1", "group": "F", "length_ang": 1.681, "bond_order": 0.52, "charge": -0.65, "hydrogen_bonds_accepted": 0, "angle_from_the_leaving_atom": 86}, {"atoms": "Si2–F3", "group": "F", "length_ang": 1.694, "bond_order": 0.52, "charge": -0.63, "hydrogen_bonds_accepted": 0, "angle_from_the_leaving_atom": 85}, {"atoms": "Si2–F4", "group": "F", "length_ang": 1.681, "bond_order": 0.53, "charge": -0.64, "hydrogen_bonds_accepted": 0, "angle_from_the_leaving_atom": 176}, {"atoms": "Si2–F13", "group": "F", "length_ang": 1.703, "bond_order": 0.49, "charge": -0.62, "hydrogen_bonds_accepted": 0, "angle_from_the_leaving_atom": 85}, {"atoms": "Si2–O14", "group": "OH", "length_ang": 1.737, "bond_order": 0.59, "charge": -0.89, "hydrogen_bonds_accepted": 1, "angle_from_the_leaving_atom": 89}]}, {"point": "saddle 3", "what": "Between the two ends of its descents, Si2–O5 breaks.", "unstable_mode_per_cm": "52i", "that_mode_mostly_changes": ["Si2–O5"], "free_energy_at_25_C_kJ_per_mol": {"ωB97M-V": -9.2, "PBE0-D3(BJ)": 1.8, "r²SCAN-D4": -11.0, "LC-ωPBE-D3(BJ)": 1.8, "ωB97M-V in C-PCM": -12.5}, "energy_without_thermal_terms_by_ωB97M-V_kJ_per_mol": -94.1, "centre": "Si2", "centre's_charge": 2.03, "centre's_neighbours": [{"atoms": "Si2–O5", "group": "OH(Si), which leaves", "length_ang": 2.831, "bond_order": 0.06, "charge": -0.9, "hydrogen_bonds_accepted": 0}, {"atoms": "Si2–F1", "group": "F", "length_ang": 1.636, "bond_order": 0.58, "charge": -0.61, "hydrogen_bonds_accepted": 0, "angle_from_the_leaving_atom": 175}, {"atoms": "Si2–F3", "group": "F", "length_ang": 1.689, "bond_order": 0.52, "charge": -0.62, "hydrogen_bonds_accepted": 0, "angle_from_the_leaving_atom": 81}, {"atoms": "Si2–F4", "group": "F", "length_ang": 1.659, "bond_order": 0.57, "charge": -0.62, "hydrogen_bonds_accepted": 0, "angle_from_the_leaving_atom": 74}, {"atoms": "Si2–F13", "group": "F", "length_ang": 1.674, "bond_order": 0.54, "charge": -0.64, "hydrogen_bonds_accepted": 0, "angle_from_the_leaving_atom": 85}, {"atoms": "Si2–O14", "group": "OH", "length_ang": 1.693, "bond_order": 0.66, "charge": -0.88, "hydrogen_bonds_accepted": 1, "angle_from_the_leaving_atom": 79}]}, {"point": "the products' complex", "molecules": "Si₄H₁₀O₄ + SiHOF₄⁻ + 2 H₂O", "free_energy_at_25_C_kJ_per_mol": {"ωB97M-V": -33.1, "PBE0-D3(BJ)": -26.2, "r²SCAN-D4": -36.4, "LC-ωPBE-D3(BJ)": -25.3, "ωB97M-V in C-PCM": -36.6}, "energy_without_thermal_terms_by_ωB97M-V_kJ_per_mol": -114.5, "centre": "Si2", "centre's_charge": 2.04, "centre's_neighbours": [{"atoms": "Si2–O5", "group": "OH(Si), which leaves", "length_ang": 3.787, "bond_order": 0, "charge": -0.91, "hydrogen_bonds_accepted": 1}, {"atoms": "Si2–F1", "group": "F", "length_ang": 1.639, "bond_order": 0.59, "charge": -0.6, "hydrogen_bonds_accepted": 0}, {"atoms": "Si2–F3", "group": "F", "length_ang": 1.697, "bond_order": 0.52, "charge": -0.65, "hydrogen_bonds_accepted": 0}, {"atoms": "Si2–F4", "group": "F", "length_ang": 1.64, "bond_order": 0.59, "charge": -0.6, "hydrogen_bonds_accepted": 0}, {"atoms": "Si2–F13", "group": "F", "length_ang": 1.69, "bond_order": 0.52, "charge": -0.63, "hydrogen_bonds_accepted": 0}, {"atoms": "Si2–O14", "group": "OH", "length_ang": 1.659, "bond_order": 0.7, "charge": -0.89, "hydrogen_bonds_accepted": 1}]}], "barrier": {"at_25_C_kJ_per_mol": {"ωB97M-V": 40.1, "PBE0-D3(BJ)": 39.5, "r²SCAN-D4": 32.0, "LC-ωPBE-D3(BJ)": 41.6, "ωB97M-V in C-PCM": 43.1}, "range_over_the_methods_kJ_per_mol": 11.1, "that_range_as_percent_of_ωB97M-V's_barrier": 28, "by_ωB97M-V_it_runs": "from intermediate 2 to saddle 2", "its_parts_by_ωB97M-V_kJ_per_mol": {"energy_in_a_vacuum": 97.3, "the_continuum": -49.5, "zero_point_energy": -10.2, "thermal_enthalpy": -4.3, "minus_T_times_entropy": 6.7}, "the_same_rise_by_the_structures'_B3LYP-D4_kJ_per_mol": 30.4}, "rates": [{"celsius": 25, "barrier_by_ωB97M-V_kJ_per_mol": 40.1, "log10_of_the_rate_per_second_with_1_mol_per_L_of_etchant": {"ωB97M-V": 5.8, "PBE0-D3(BJ)": 5.9, "r²SCAN-D4": 7.2, "LC-ωPBE-D3(BJ)": 5.5, "ωB97M-V in C-PCM": 5.2}}, {"celsius": 80, "barrier_by_ωB97M-V_kJ_per_mol": 41.3, "log10_of_the_rate_per_second_with_1_mol_per_L_of_etchant": {"ωB97M-V": 6.8, "PBE0-D3(BJ)": 5.3, "r²SCAN-D4": 7.4, "LC-ωPBE-D3(BJ)": 5.0, "ωB97M-V in C-PCM": 6.3}}], "another_path": {"mechanism": "associative: the centre takes a new group, and the bond breaks afterwards", "points": ["the reactants' complex", {"point": "held point 2", "what": "No lower saddle was found for this part, in which Si2–O14 forms. In its place this is the structure relaxed with Si2–O14 held apart, from which DFT falls to the bonded side when it's let go.", "force_left_on_that_bond_eV_per_ang": 0.03, "free_energy_at_25_C_kJ_per_mol": {"ωB97M-V": 31.2, "PBE0-D3(BJ)": 35.1, "r²SCAN-D4": 28.0, "LC-ωPBE-D3(BJ)": 35.0, "ωB97M-V in C-PCM": 36.2}, "energy_without_thermal_terms_by_ωB97M-V_kJ_per_mol": -34.9, "centre": "Si2", "centre's_charge": 2.14, "centre's_neighbours": [{"atoms": "Si2–O5", "group": "O(Si), which leaves", "length_ang": 1.58, "bond_order": 0.78, "charge": -1.01, "hydrogen_bonds_accepted": 0}, {"atoms": "Si2–F1", "group": "F", "length_ang": 1.584, "bond_order": 0.66, "charge": -0.56, "hydrogen_bonds_accepted": 0, "angle_from_the_leaving_atom": 113}, {"atoms": "Si2–F3", "group": "F", "length_ang": 1.586, "bond_order": 0.66, "charge": -0.57, "hydrogen_bonds_accepted": 0, "angle_from_the_leaving_atom": 110}, {"atoms": "Si2–F4", "group": "F", "length_ang": 1.58, "bond_order": 0.67, "charge": -0.56, "hydrogen_bonds_accepted": 0, "angle_from_the_leaving_atom": 113}, {"atoms": "Si2–O14", "group": "OH₂", "length_ang": 3.369, "bond_order": 0, "charge": -0.85, "hydrogen_bonds_accepted": 0, "angle_from_the_leaving_atom": 74}], "other_imaginary_modes_counted_as_real_per_cm": ["14i"]}, {"point": "intermediate 4", "what": "an adduct", "molecules": "Si₅H₁₀O₅F₃⁻ + HF + 2 H₂O", "free_energy_at_25_C_kJ_per_mol": {"ωB97M-V": 1.9, "PBE0-D3(BJ)": 2.5, "r²SCAN-D4": -5.9, "LC-ωPBE-D3(BJ)": 4.5, "ωB97M-V in C-PCM": -6.0}, "energy_without_thermal_terms_by_ωB97M-V_kJ_per_mol": -75.7, "centre": "Si2", "centre's_charge": 2.03, "centre's_neighbours": [{"atoms": "Si2–O5", "group": "O(Si), which leaves", "length_ang": 1.648, "bond_order": 0.66, "charge": -1.02, "hydrogen_bonds_accepted": 0}, {"atoms": "Si2–F1", "group": "F", "length_ang": 1.685, "bond_order": 0.54, "charge": -0.63, "hydrogen_bonds_accepted": 0, "angle_from_the_leaving_atom": 94}, {"atoms": "Si2–F3", "group": "F", "length_ang": 1.639, "bond_order": 0.59, "charge": -0.6, "hydrogen_bonds_accepted": 0, "angle_from_the_leaving_atom": 117}, {"atoms": "Si2–F4", "group": "F", "length_ang": 1.635, "bond_order": 0.6, "charge": -0.6, "hydrogen_bonds_accepted": 0, "angle_from_the_leaving_atom": 118}, {"atoms": "Si2–O14", "group": "OH₂", "length_ang": 1.785, "bond_order": 0.51, "charge": -0.8, "hydrogen_bonds_accepted": 0, "angle_from_the_leaving_atom": 93}]}, {"point": "saddle 4", "what": "Between the two ends of its descents, Si2–O14 forms.", "unstable_mode_per_cm": "70i", "that_mode_mostly_changes": ["Si2–O14"], "free_energy_at_25_C_kJ_per_mol": {"ωB97M-V": 7.8, "PBE0-D3(BJ)": 16.8, "r²SCAN-D4": 5.4, "LC-ωPBE-D3(BJ)": 13.9, "ωB97M-V in C-PCM": 8.4}, "energy_without_thermal_terms_by_ωB97M-V_kJ_per_mol": -65.6, "centre": "Si2", "centre's_charge": 2.0, "centre's_neighbours": [{"atoms": "Si2–O5", "group": "O(Si), which leaves", "length_ang": 1.676, "bond_order": 0.64, "charge": -1.02, "hydrogen_bonds_accepted": 0}, {"atoms": "Si2–F1", "group": "F", "length_ang": 1.687, "bond_order": 0.54, "charge": -0.61, "hydrogen_bonds_accepted": 0, "angle_from_the_leaving_atom": 90}, {"atoms": "Si2–F3", "group": "F", "length_ang": 1.65, "bond_order": 0.58, "charge": -0.61, "hydrogen_bonds_accepted": 0, "angle_from_the_leaving_atom": 148}, {"atoms": "Si2–F4", "group": "F", "length_ang": 1.632, "bond_order": 0.59, "charge": -0.6, "hydrogen_bonds_accepted": 0, "angle_from_the_leaving_atom": 107}, {"atoms": "Si2–O14", "group": "OH₂", "length_ang": 2.963, "bond_order": 0.06, "charge": -0.79, "hydrogen_bonds_accepted": 0, "angle_from_the_leaving_atom": 77}, {"atoms": "Si2–O15", "group": "OH", "length_ang": 1.766, "bond_order": 0.54, "charge": -0.81, "hydrogen_bonds_accepted": 1, "angle_from_the_leaving_atom": 89}]}, {"point": "intermediate 5", "what": "an adduct", "molecules": "Si₅H₁₂O₆F₃⁻ + HF + H₂O", "free_energy_at_25_C_kJ_per_mol": {"ωB97M-V": -6.2, "PBE0-D3(BJ)": 3.4, "r²SCAN-D4": -11.6, "LC-ωPBE-D3(BJ)": -1.5, "ωB97M-V in C-PCM": -11.7}, "energy_without_thermal_terms_by_ωB97M-V_kJ_per_mol": -92.0, "centre": "Si2", "centre's_charge": 1.95, "centre's_neighbours": [{"atoms": "Si2–O5", "group": "O(Si), which leaves", "length_ang": 1.706, "bond_order": 0.57, "charge": -1.03, "hydrogen_bonds_accepted": 0}, {"atoms": "Si2–F1", "group": "F", "length_ang": 1.691, "bond_order": 0.52, "charge": -0.62, "hydrogen_bonds_accepted": 0, "angle_from_the_leaving_atom": 93}, {"atoms": "Si2–F3", "group": "F", "length_ang": 1.695, "bond_order": 0.52, "charge": -0.64, "hydrogen_bonds_accepted": 0, "angle_from_the_leaving_atom": 170}, {"atoms": "Si2–F4", "group": "F", "length_ang": 1.679, "bond_order": 0.53, "charge": -0.64, "hydrogen_bonds_accepted": 0, "angle_from_the_leaving_atom": 96}, {"atoms": "Si2–O14", "group": "OH₂", "length_ang": 1.963, "bond_order": 0.35, "charge": -0.7, "hydrogen_bonds_accepted": 0, "angle_from_the_leaving_atom": 87}, {"atoms": "Si2–O15", "group": "OH₂", "length_ang": 1.8, "bond_order": 0.49, "charge": -0.79, "hydrogen_bonds_accepted": 0, "angle_from_the_leaving_atom": 88}]}, {"point": "saddle 5", "what": "Between the two ends of its descents, Si2–O14 breaks and H29 moves from O15 to F13.", "unstable_mode_per_cm": "72i", "that_mode_mostly_changes": ["Si2–O14"], "free_energy_at_25_C_kJ_per_mol": {"ωB97M-V": 7.4, "PBE0-D3(BJ)": 17.2, "r²SCAN-D4": 5.5, "LC-ωPBE-D3(BJ)": 14.9, "ωB97M-V in C-PCM": 2.6}, "energy_without_thermal_terms_by_ωB97M-V_kJ_per_mol": -73.6, "centre": "Si2", "centre's_charge": 2.0, "centre's_neighbours": [{"atoms": "Si2–O5", "group": "O(Si), which leaves", "length_ang": 1.672, "bond_order": 0.64, "charge": -1.02, "hydrogen_bonds_accepted": 0}, {"atoms": "Si2–F1", "group": "F", "length_ang": 1.693, "bond_order": 0.53, "charge": -0.61, "hydrogen_bonds_accepted": 0, "angle_from_the_leaving_atom": 90}, {"atoms": "Si2–F3", "group": "F", "length_ang": 1.66, "bond_order": 0.57, "charge": -0.61, "hydrogen_bonds_accepted": 0, "angle_from_the_leaving_atom": 148}, {"atoms": "Si2–F4", "group": "F", "length_ang": 1.635, "bond_order": 0.58, "charge": -0.61, "hydrogen_bonds_accepted": 0, "angle_from_the_leaving_atom": 108}, {"atoms": "Si2–O14", "group": "OH₂", "length_ang": 3.051, "bond_order": 0.05, "charge": -0.81, "hydrogen_bonds_accepted": 0, "angle_from_the_leaving_atom": 75}, {"atoms": "Si2–O15", "group": "OH", "length_ang": 1.745, "bond_order": 0.57, "charge": -0.82, "hydrogen_bonds_accepted": 1, "angle_from_the_leaving_atom": 88}], "other_changing_bonds": [{"atoms": "F13–H29", "length_ang": 1.038, "bond_order": 0.52}, {"atoms": "O15–H29", "length_ang": 1.351, "bond_order": 0.29}]}, {"point": "intermediate 6", "what": "an adduct", "molecules": "Si₅H₁₀O₅F₃⁻ + HF + 2 H₂O", "free_energy_at_25_C_kJ_per_mol": {"ωB97M-V": -25.5, "PBE0-D3(BJ)": -19.8, "r²SCAN-D4": -26.6, "LC-ωPBE-D3(BJ)": -20.3, "ωB97M-V in C-PCM": -27.4}, "energy_without_thermal_terms_by_ωB97M-V_kJ_per_mol": -111.2, "centre": "Si2", "centre's_charge": 2.0, "centre's_neighbours": [{"atoms": "Si2–O5", "group": "O(Si), which leaves", "length_ang": 1.659, "bond_order": 0.67, "charge": -1.02, "hydrogen_bonds_accepted": 0}, {"atoms": "Si2–F1", "group": "F", "length_ang": 1.636, "bond_order": 0.6, "charge": -0.6, "hydrogen_bonds_accepted": 0, "angle_from_the_leaving_atom": 118}, {"atoms": "Si2–F3", "group": "F", "length_ang": 1.709, "bond_order": 0.49, "charge": -0.62, "hydrogen_bonds_accepted": 1, "angle_from_the_leaving_atom": 90}, {"atoms": "Si2–F4", "group": "F", "length_ang": 1.72, "bond_order": 0.49, "charge": -0.63, "hydrogen_bonds_accepted": 0, "angle_from_the_leaving_atom": 92}, {"atoms": "Si2–O14", "group": "OH", "length_ang": 1.673, "bond_order": 0.69, "charge": -0.88, "hydrogen_bonds_accepted": 1, "angle_from_the_leaving_atom": 121}]}, {"point": "saddle 6", "what": "Between the two ends of its descents, Si2–F13 forms, H28 moves from O16 to O15, H29 moves from O15 to O14 and H31 moves from F13 to O16.", "unstable_mode_per_cm": "160i", "that_mode_mostly_changes": ["Si2–F13", "O16–H31", "F13–H31"], "free_energy_at_25_C_kJ_per_mol": {"ωB97M-V": 13.6, "PBE0-D3(BJ)": 23.8, "r²SCAN-D4": 7.8, "LC-ωPBE-D3(BJ)": 21.3, "ωB97M-V in C-PCM": 13.8}, "energy_without_thermal_terms_by_ωB97M-V_kJ_per_mol": -74.3, "centre": "Si2", "centre's_charge": 1.96, "centre's_neighbours": [{"atoms": "Si2–O5", "group": "O(Si), which leaves", "length_ang": 1.71, "bond_order": 0.58, "charge": -1.02, "hydrogen_bonds_accepted": 0}, {"atoms": "Si2–F1", "group": "F", "length_ang": 1.692, "bond_order": 0.52, "charge": -0.62, "hydrogen_bonds_accepted": 0, "angle_from_the_leaving_atom": 90}, {"atoms": "Si2–F3", "group": "F", "length_ang": 1.691, "bond_order": 0.53, "charge": -0.64, "hydrogen_bonds_accepted": 0, "angle_from_the_leaving_atom": 168}, {"atoms": "Si2–F4", "group": "F", "length_ang": 1.665, "bond_order": 0.54, "charge": -0.63, "hydrogen_bonds_accepted": 0, "angle_from_the_leaving_atom": 98}, {"atoms": "Si2–F13", "group": "FH", "length_ang": 2.205, "bond_order": 0.2, "charge": -0.54, "hydrogen_bonds_accepted": 0, "angle_from_the_leaving_atom": 87}, {"atoms": "Si2–O14", "group": "OH", "length_ang": 1.725, "bond_order": 0.61, "charge": -0.89, "hydrogen_bonds_accepted": 1, "angle_from_the_leaving_atom": 88}], "other_changing_bonds": [{"atoms": "F13–H31", "length_ang": 1.097, "bond_order": 0.45}, {"atoms": "O16–H31", "length_ang": 1.261, "bond_order": 0.37}]}, "intermediate 2", "saddle 2", "intermediate 3", "saddle 3", "the products' complex"], "barrier_at_25_C_kJ_per_mol": {"ωB97M-V": 40.1, "PBE0-D3(BJ)": 43.6, "r²SCAN-D4": 34.3, "LC-ωPBE-D3(BJ)": 41.6, "ωB97M-V in C-PCM": 43.1}}, "a_third_path": {"mechanism": "associative: the centre takes a new group, and the bond breaks afterwards", "points": ["the reactants' complex", "held point 2", "intermediate 4", "saddle 4", "intermediate 5", "saddle 5", "intermediate 6", {"point": "saddle 7", "what": "Between the two ends of its descents, Si2–F13 forms and H31 moves from F13 to O16.", "unstable_mode_per_cm": "154i", "that_mode_mostly_changes": ["Si2–F13", "O16–H31", "F13–H31"], "free_energy_at_25_C_kJ_per_mol": {"ωB97M-V": 17.8, "PBE0-D3(BJ)": 27.9, "r²SCAN-D4": 11.6, "LC-ωPBE-D3(BJ)": 26.6, "ωB97M-V in C-PCM": 13.7}, "energy_without_thermal_terms_by_ωB97M-V_kJ_per_mol": -70.2, "centre": "Si2", "centre's_charge": 1.97, "centre's_neighbours": [{"atoms": "Si2–O5", "group": "O(Si), which leaves", "length_ang": 1.709, "bond_order": 0.58, "charge": -1.02, "hydrogen_bonds_accepted": 0}, {"atoms": "Si2–F1", "group": "F", "length_ang": 1.688, "bond_order": 0.53, "charge": -0.62, "hydrogen_bonds_accepted": 0, "angle_from_the_leaving_atom": 90}, {"atoms": "Si2–F3", "group": "F", "length_ang": 1.691, "bond_order": 0.53, "charge": -0.64, "hydrogen_bonds_accepted": 0, "angle_from_the_leaving_atom": 167}, {"atoms": "Si2–F4", "group": "F", "length_ang": 1.662, "bond_order": 0.54, "charge": -0.63, "hydrogen_bonds_accepted": 0, "angle_from_the_leaving_atom": 98}, {"atoms": "Si2–F13", "group": "FH", "length_ang": 2.246, "bond_order": 0.18, "charge": -0.55, "hydrogen_bonds_accepted": 0, "angle_from_the_leaving_atom": 86}, {"atoms": "Si2–O14", "group": "OH", "length_ang": 1.721, "bond_order": 0.61, "charge": -0.89, "hydrogen_bonds_accepted": 1, "angle_from_the_leaving_atom": 88}], "other_changing_bonds": [{"atoms": "F13–H31", "length_ang": 1.095, "bond_order": 0.45}, {"atoms": "O16–H31", "length_ang": 1.265, "bond_order": 0.37}]}, {"point": "intermediate 7", "what": "an adduct", "molecules": "Si₅H₁₀O₅F₄²⁻ + H₃O⁺ + H₂O", "free_energy_at_25_C_kJ_per_mol": {"ωB97M-V": -1.3, "PBE0-D3(BJ)": 8.5, "r²SCAN-D4": -10.4, "LC-ωPBE-D3(BJ)": 4.6, "ωB97M-V in C-PCM": 3.0}, "energy_without_thermal_terms_by_ωB97M-V_kJ_per_mol": -89.6, "centre": "Si2", "centre's_charge": 1.96, "centre's_neighbours": [{"atoms": "Si2–O5", "group": "O(Si), which leaves", "length_ang": 1.849, "bond_order": 0.43, "charge": -0.96, "hydrogen_bonds_accepted": 1}, {"atoms": "Si2–F1", "group": "F", "length_ang": 1.724, "bond_order": 0.47, "charge": -0.62, "hydrogen_bonds_accepted": 0, "angle_from_the_leaving_atom": 88}, {"atoms": "Si2–F3", "group": "F", "length_ang": 1.703, "bond_order": 0.51, "charge": -0.65, "hydrogen_bonds_accepted": 0, "angle_from_the_leaving_atom": 88}, {"atoms": "Si2–F4", "group": "F", "length_ang": 1.706, "bond_order": 0.51, "charge": -0.66, "hydrogen_bonds_accepted": 0, "angle_from_the_leaving_atom": 177}, {"atoms": "Si2–F13", "group": "F", "length_ang": 1.695, "bond_order": 0.5, "charge": -0.66, "hydrogen_bonds_accepted": 0, "angle_from_the_leaving_atom": 89}, {"atoms": "Si2–O14", "group": "OH", "length_ang": 1.765, "bond_order": 0.55, "charge": -0.88, "hydrogen_bonds_accepted": 1, "angle_from_the_leaving_atom": 91}]}, {"point": "saddle 8", "what": "Between the two ends of its descents, H28 moves from O15 to O5.", "unstable_mode_per_cm": "138i", "that_mode_mostly_changes": ["O5–H28", "O15–H28"], "free_energy_at_25_C_kJ_per_mol": {"ωB97M-V": -1.3, "PBE0-D3(BJ)": 8.3, "r²SCAN-D4": -10.5, "LC-ωPBE-D3(BJ)": 4.5, "ωB97M-V in C-PCM": 2.3}, "energy_without_thermal_terms_by_ωB97M-V_kJ_per_mol": -89.8, "note": "By ωB97M-V, with the thermal terms, it lies under a neighbouring minimum, and so is no barrier from that side.", "centre": "Si2", "centre's_charge": 1.96, "centre's_neighbours": [{"atoms": "Si2–O5", "group": "O(Si), which leaves", "length_ang": 1.86, "bond_order": 0.42, "charge": -0.95, "hydrogen_bonds_accepted": 1}, {"atoms": "Si2–F1", "group": "F", "length_ang": 1.723, "bond_order": 0.47, "charge": -0.62, "hydrogen_bonds_accepted": 0, "angle_from_the_leaving_atom": 87}, {"atoms": "Si2–F3", "group": "F", "length_ang": 1.702, "bond_order": 0.51, "charge": -0.65, "hydrogen_bonds_accepted": 0, "angle_from_the_leaving_atom": 88}, {"atoms": "Si2–F4", "group": "F", "length_ang": 1.704, "bond_order": 0.51, "charge": -0.65, "hydrogen_bonds_accepted": 0, "angle_from_the_leaving_atom": 177}, {"atoms": "Si2–F13", "group": "F", "length_ang": 1.694, "bond_order": 0.5, "charge": -0.65, "hydrogen_bonds_accepted": 0, "angle_from_the_leaving_atom": 89}, {"atoms": "Si2–O14", "group": "OH", "length_ang": 1.762, "bond_order": 0.56, "charge": -0.89, "hydrogen_bonds_accepted": 1, "angle_from_the_leaving_atom": 91}], "other_changing_bonds": [{"atoms": "O5–H28", "length_ang": 1.333, "bond_order": 0.3}, {"atoms": "O15–H28", "length_ang": 1.113, "bond_order": 0.52}]}, "intermediate 3", "saddle 3", "the products' complex"], "barrier_at_25_C_kJ_per_mol": {"ωB97M-V": 43.3, "PBE0-D3(BJ)": 47.7, "r²SCAN-D4": 38.2, "LC-ωPBE-D3(BJ)": 46.9, "ωB97M-V in C-PCM": 41.1}}, "other_minima": [{"point": "intermediate 8", "what": "an adduct", "molecules": "Si₅H₁₂O₆F₃⁻ + HF + H₂O", "free_energy_at_25_C_kJ_per_mol": {"ωB97M-V": -8.0, "PBE0-D3(BJ)": 4.5, "r²SCAN-D4": -11.9, "LC-ωPBE-D3(BJ)": -2.3, "ωB97M-V in C-PCM": -12.7}, "energy_without_thermal_terms_by_ωB97M-V_kJ_per_mol": -96.6, "centre": "Si2", "centre's_charge": 1.95, "centre's_neighbours": [{"atoms": "Si2–O5", "group": "O(Si), which leaves", "length_ang": 1.714, "bond_order": 0.57, "charge": -1.03, "hydrogen_bonds_accepted": 0}, {"atoms": "Si2–F1", "group": "F", "length_ang": 1.7, "bond_order": 0.51, "charge": -0.62, "hydrogen_bonds_accepted": 0, "angle_from_the_leaving_atom": 93}, {"atoms": "Si2–F3", "group": "F", "length_ang": 1.695, "bond_order": 0.52, "charge": -0.65, "hydrogen_bonds_accepted": 0, "angle_from_the_leaving_atom": 173}, {"atoms": "Si2–F4", "group": "F", "length_ang": 1.68, "bond_order": 0.53, "charge": -0.64, "hydrogen_bonds_accepted": 0, "angle_from_the_leaving_atom": 95}, {"atoms": "Si2–O14", "group": "OH₂", "length_ang": 1.977, "bond_order": 0.34, "charge": -0.7, "hydrogen_bonds_accepted": 0, "angle_from_the_leaving_atom": 89}, {"atoms": "Si2–O15", "group": "OH", "length_ang": 1.779, "bond_order": 0.51, "charge": -0.8, "hydrogen_bonds_accepted": 1, "angle_from_the_leaving_atom": 88}]}], "net_reaction": {"about": "That bond's reaction with the neutral reagent, between separate molecules in the continuum with no explicit water, each at 1 mol/L but for water, which is pure. Against eight measured equilibria, ωB97M-V's net reactions are 28 kJ/mol (109%) too favourable for the four in which HF replaces a borate's OH, and 6 (47%) off on average for the rest. Against the NBS tables (Wagman et al., J. Phys. Chem. Ref. Data 11, Suppl. 2, 1982), ωB97M-V in SMD hydrates a lone HF 14 kJ/mol (43%) too weakly, and a water 4 kJ/mol (16%) too strongly, which by itself makes the side with HF too high.", "smiles": "F + F[Si](F)(F)O[Si](O[SiH3])(O[SiH3])O[SiH3] >> F[Si](F)(F)F + O[Si](O[SiH3])(O[SiH3])O[SiH3]", "free_energy_at_25_C_kJ_per_mol": {"ωB97M-V": -16.5, "PBE0-D3(BJ)": -14.3, "r²SCAN-D4": -19.6, "LC-ωPBE-D3(BJ)": -10.8, "CCSD(T)": -17.5, "ωB97M-V in C-PCM": -13.8}, "energy_without_thermal_terms_by_ωB97M-V_kJ_per_mol": -4.5}, "other_saddles_or_held_points": {"about": "These are the structures' own B3LYP-D4 energies, with no thermal terms, above the reactants' complex. None is on the paths above.", "list": [{"between": ["intermediate 7", "intermediate 2"], "is_a_saddle": true, "energy_kJ_per_mol": -40.6, "changing_bonds_ang": ["O–H 1.52", "O–H 1.33", "O–H 1.03", "O–H 1.12"]}, {"between": ["intermediate 8", "intermediate 6"], "is_a_saddle": true, "energy_kJ_per_mol": -28.9, "changing_bonds_ang": ["Si–O 3.10"]}, {"between": ["the products' complex", "intermediate 2"], "is_a_saddle": true, "energy_kJ_per_mol": -20.1, "changing_bonds_ang": ["Si–O 1.94", "O–H 1.27", "O–H 1.16", "O–H 1.04", "O–H 1.54"]}, {"between": ["intermediate 6", "intermediate 4"], "is_a_saddle": true, "energy_kJ_per_mol": -1.8, "changing_bonds_ang": ["F–H 0.95", "O–H 2.08"]}]}, "starts_in_the_search": 8481, "series": ["SiF₃ bound to another Si through O, in which what changes is the group that leaves", "SiF₃–OSi(OSiH₃)₃ with each etchant"], "structures_ang": {"the separate cluster": ["F -1.234 0.571 3.240", "Si 0.135 0.261 2.510", "F 1.061 1.532 2.694", "F 0.820 -0.930 3.297", "O -0.087 -0.101 0.993", "Si -0.043 -0.088 -0.649", "O -0.627 1.321 -1.163", "Si -1.271 2.797 -0.791", "O 1.485 -0.266 -1.119", "Si 3.072 -0.450 -0.695", "O -0.945 -1.302 -1.184", "Si -1.932 -2.596 -0.898", "H -2.650 2.862 -1.323", "H -0.432 3.845 -1.413", "H -1.283 2.957 0.684", "H 3.536 -1.778 -1.153", "H 3.189 -0.346 0.780", "H 3.858 0.620 -1.348", "H -3.249 -2.328 -1.519", "H -2.084 -2.783 0.564", "H -1.317 -3.797 -1.507"], "the reactants' complex": ["F 0.211 2.111 -3.104", "Si 0.339 0.606 -2.632", "F -1.042 -0.145 -2.829", "F 1.291 -0.065 -3.725", "O 1.005 0.452 -1.209", "Si 1.600 -0.481 0.007", "O 0.921 -1.942 0.001", "Si -0.489 -2.770 0.265", "O 1.523 0.314 1.405", "Si 0.502 0.875 2.581", "O 3.170 -0.704 -0.340", "Si 4.505 -0.049 -1.047", "F -1.096 -0.188 0.714", "O -1.566 1.794 -0.823", "O -3.397 -0.396 1.821", "O -4.252 1.609 0.027", "H -1.547 -2.414 -0.703", "H -0.946 -2.689 1.667", "H -0.117 -4.187 0.005", "H 1.426 1.460 3.592", "H -0.368 1.971 2.108", "H -0.248 -0.205 3.253", "H 5.219 0.806 -0.069", "H 4.104 0.768 -2.218", "H 5.385 -1.157 -1.481", "H -1.354 1.038 -0.196", "H -1.121 2.565 -0.442", "H -3.734 -1.283 1.626", "H -2.482 -0.367 1.410", "H -3.359 1.779 -0.347", "H -4.081 0.893 0.679"], "held point 1": ["F -2.895 -0.128 1.341", "Si -1.513 0.587 1.629", "F -1.349 0.588 3.210", "F -1.650 2.108 1.216", "O -0.303 -0.147 0.947", "Si 1.143 -0.715 0.440", "O 1.476 -2.027 1.316", "Si 1.008 -3.047 2.528", "O 2.280 0.397 0.675", "Si 2.703 1.992 0.766", "O 1.028 -1.134 -1.114", "Si 1.583 -0.794 -2.639", "F -2.100 0.749 -1.592", "O -4.334 1.876 -0.954", "O 0.187 1.972 -1.466", "O -1.939 -1.836 -1.541", "H -0.322 -2.632 3.033", "H 2.009 -2.979 3.617", "H 0.942 -4.422 1.986", "H 3.150 2.471 -0.559", "H 3.817 2.093 1.736", "H 1.549 2.788 1.245", "H 0.460 -0.309 -3.467", "H 2.109 -2.058 -3.207", "H 2.664 0.213 -2.571", "H -3.468 1.431 -1.180", "H -4.556 1.549 -0.070", "H -0.693 1.505 -1.507", "H 0.025 2.739 -0.901", "H -2.013 -0.840 -1.557", "H -0.999 -1.990 -1.364"], "intermediate 1": ["F -2.294 -0.321 2.240", "Si -0.938 0.688 2.060", "F -0.146 -0.215 3.174", "F -1.853 1.946 2.550", "O -0.798 0.265 0.471", "Si 0.357 0.452 -0.654", "O -0.012 -0.535 -1.895", "Si -0.337 -0.439 -3.518", "O 0.393 1.974 -1.209", "Si 0.153 3.558 -0.807", "O 1.806 0.008 -0.092", "Si 3.076 0.409 0.879", "F 0.401 1.729 1.969", "O -0.440 -3.046 -0.426", "O 0.969 -2.762 1.968", "O -2.937 -2.411 0.563", "H -0.625 -1.813 -3.981", "H -1.510 0.438 -3.741", "H 0.841 0.108 -4.231", "H -1.098 3.697 -0.027", "H 0.043 4.317 -2.073", "H 1.301 4.061 -0.020", "H 4.271 -0.278 0.337", "H 3.293 1.874 0.855", "H 2.834 -0.049 2.264", "H -1.356 -2.841 -0.118", "H -0.233 -2.329 -1.051", "H 0.635 -1.963 2.404", "H 0.479 -2.811 1.114", "H -2.747 -1.633 1.127", "H -3.528 -2.079 -0.129"], "saddle 1": ["F 0.432 3.229 0.955", "Si -0.683 2.442 -0.016", "F -1.997 2.960 0.801", "F -0.415 3.585 -1.174", "O -0.194 0.978 0.666", "Si -0.657 -0.565 0.438", "O -2.259 -0.741 0.601", "Si -3.794 -0.385 0.130", "O -0.166 -1.143 -0.996", "Si -0.425 -1.233 -2.617", "O 0.052 -1.440 1.601", "Si 1.083 -2.657 1.995", "F -1.564 1.578 -1.181", "O 1.795 1.755 -1.576", "O 3.284 -0.067 -0.101", "O 2.142 0.942 2.196", "H -3.915 -0.439 -1.344", "H -4.185 0.956 0.620", "H -4.684 -1.405 0.733", "H 0.221 -2.472 -3.106", "H 0.185 -0.066 -3.299", "H -1.876 -1.274 -2.910", "H 1.675 -2.355 3.317", "H 2.156 -2.766 0.976", "H 0.338 -3.937 2.062", "H 2.293 1.041 -1.117", "H 2.509 1.823 2.359", "H 1.402 1.325 -2.348", "H 3.024 -0.997 -0.182", "H 1.285 1.104 1.742", "H 2.936 0.223 0.777"], "intermediate 2": ["F -1.978 0.753 2.509", "Si -0.442 0.076 2.291", "F 0.307 1.369 3.055", "F 1.044 -0.717 2.021", "O -0.361 0.767 0.695", "Si 0.719 0.579 -0.487", "O 2.187 1.156 -0.104", "Si 3.462 1.165 0.933", "O 0.844 -0.965 -0.988", "Si 1.494 -2.451 -0.724", "O 0.197 1.440 -1.769", "Si -0.500 1.258 -3.248", "F -0.619 -0.792 3.737", "O -1.309 -1.453 1.486", "O -2.718 1.653 -0.381", "O -2.770 -1.073 -0.654", "H 4.544 1.941 0.280", "H 3.101 1.820 2.209", "H 3.945 -0.211 1.192", "H 1.684 -3.091 -2.048", "H 2.807 -2.337 -0.047", "H 0.582 -3.287 0.087", "H -1.207 2.515 -3.582", "H -1.460 0.128 -3.234", "H 0.546 0.994 -4.266", "H -2.277 -1.285 -1.462", "H -1.884 1.468 0.115", "H -1.857 -1.955 2.110", "H -2.865 -0.087 -0.665", "H -1.860 -1.306 0.649", "H -3.357 1.928 0.293"], "saddle 2": ["F -1.997 0.791 2.399", "Si -0.462 0.098 2.190", "F 0.285 1.533 2.728", "F 1.082 -0.617 1.898", "O -0.422 0.754 0.491", "Si 0.776 0.656 -0.587", "O 2.145 1.379 -0.101", "Si 3.463 1.328 0.880", "O 1.090 -0.874 -1.055", "Si 1.612 -2.377 -0.651", "O 0.285 1.449 -1.926", "Si -0.357 1.210 -3.421", "F -0.439 -0.479 3.801", "O -1.267 -1.390 1.644", "O -2.694 1.034 -0.569", "O -3.208 -1.261 0.014", "H 3.981 -0.055 0.998", "H 4.503 2.181 0.254", "H 3.150 1.864 2.223", "H 1.786 -3.133 -1.915", "H 2.904 -2.321 0.069", "H 0.608 -3.080 0.183", "H 0.734 1.117 -4.422", "H -1.224 2.366 -3.745", "H -1.155 -0.039 -3.451", "H -3.051 -0.015 -0.328", "H -1.759 1.038 -0.109", "H -0.639 -2.085 1.403", "H -4.036 -1.373 0.507", "H -2.436 -1.373 0.699", "H -3.255 1.676 -0.103"], "intermediate 3": ["F 0.498 2.962 0.859", "Si -0.294 2.222 -0.427", "F -1.761 2.312 0.416", "F -0.618 3.660 -1.236", "O -0.043 0.514 0.563", "Si -0.762 -0.941 0.239", "O -2.360 -0.800 0.266", "Si -3.800 -0.006 0.349", "O -0.254 -1.535 -1.177", "Si -0.257 -1.382 -2.819", "O -0.292 -1.954 1.410", "Si 0.837 -3.043 1.921", "F -1.061 1.255 -1.601", "O 1.247 1.968 -1.188", "O 3.499 1.605 0.179", "O 2.029 0.366 2.043", "H -4.003 0.852 -0.836", "H -3.890 0.784 1.597", "H -4.851 -1.052 0.370", "H 0.155 -2.696 -3.367", "H 0.723 -0.357 -3.245", "H -1.609 -1.046 -3.317", "H 1.175 -2.742 3.330", "H 2.050 -2.954 1.075", "H 0.262 -4.405 1.826", "H 4.070 1.011 -0.331", "H 1.976 0.916 2.839", "H 1.188 1.437 -1.994", "H 2.683 1.740 -0.386", "H 0.770 0.493 1.196", "H 2.690 0.815 1.447"], "saddle 3": ["F -3.141 1.880 -2.668", "Si -2.018 1.558 -1.522", "F -2.738 0.152 -0.928", "F -2.644 2.354 -0.208", "O -0.247 1.051 0.628", "Si -0.132 -0.516 1.036", "O -1.524 -0.960 1.726", "Si -3.018 -1.637 1.582", "O 0.157 -1.462 -0.258", "Si 1.283 -2.423 -0.984", "O 1.089 -0.750 2.087", "Si 2.113 -0.069 3.183", "F -1.048 2.893 -1.805", "O -0.838 0.613 -2.284", "O 1.802 1.013 -2.578", "O 1.985 2.238 -0.181", "H -4.057 -0.584 1.589", "H -3.111 -2.455 0.352", "H -3.217 -2.513 2.762", "H 0.970 -2.473 -2.430", "H 2.642 -1.869 -0.777", "H 1.216 -3.789 -0.411", "H 1.342 0.691 4.196", "H 2.867 -1.161 3.839", "H 3.052 0.846 2.490", "H 2.046 1.827 -1.083", "H -0.943 -0.335 -2.119", "H 0.590 1.521 0.346", "H 1.958 1.559 -3.362", "H 0.816 0.899 -2.526", "H 2.751 1.902 0.310"], "the products' complex": ["F -3.365 0.399 -3.193", "Si -1.934 0.467 -2.397", "F -1.134 0.706 -3.875", "F -1.452 1.960 -1.920", "O -0.199 -1.540 0.305", "Si -0.065 -0.258 1.301", "O -1.471 0.137 2.001", "Si -2.736 1.187 2.113", "O 0.987 -0.701 2.454", "Si 1.560 -0.413 3.972", "O 0.484 1.039 0.495", "Si 1.564 1.706 -0.553", "F -2.747 0.278 -0.928", "O -1.064 -0.910 -2.080", "O 2.205 -2.346 -0.915", "O 1.158 -1.709 -3.388", "H -3.991 0.496 1.742", "H -2.828 1.627 3.527", "H -2.515 2.369 1.250", "H 2.430 0.787 3.957", "H 2.342 -1.596 4.395", "H 0.429 -0.192 4.906", "H 2.933 1.568 0.004", "H 1.235 3.140 -0.707", "H 1.503 1.022 -1.864", "H 1.408 -2.105 -0.392", "H 1.657 -0.972 -3.773", "H -0.310 -1.135 -2.684", "H 1.632 -1.928 -2.548", "H 2.893 -1.731 -0.615", "H -0.609 -1.351 -0.592"], "held point 2": ["F -0.417 -3.279 -1.119", "Si 0.924 -2.438 -1.063", "F 1.742 -2.818 -2.367", "F 1.783 -2.961 0.156", "O 0.665 -0.879 -1.017", "Si -0.330 0.423 -0.956", "O 0.276 1.475 0.089", "Si 0.077 2.297 1.513", "O -1.790 -0.085 -0.474", "Si -3.341 -0.365 -0.994", "O -0.409 1.058 -2.433", "Si -0.040 0.937 -4.040", "F 1.277 -0.485 2.541", "O -0.764 -1.871 1.797", "O 1.311 0.624 4.871", "O 3.257 -0.013 0.945", "H -0.477 3.633 1.179", "H 1.395 2.468 2.154", "H -0.875 1.585 2.391", "H -3.924 -1.386 -0.098", "H -4.116 0.894 -0.915", "H -3.308 -0.855 -2.391", "H 0.552 -0.395 -4.307", "H -1.290 1.107 -4.814", "H 0.925 2.005 -4.387", "H 2.865 0.340 0.135", "H -1.328 -1.269 1.291", "H 1.573 1.544 4.724", "H 0.014 -1.315 2.088", "H 1.298 0.214 3.959", "H 2.476 -0.192 1.543"], "intermediate 4": ["F -2.487 -0.264 2.096", "Si -2.314 -0.552 0.444", "F -3.044 0.883 0.139", "F -3.093 -1.978 0.630", "O -0.667 -0.566 0.510", "Si 0.652 0.318 0.770", "O 1.947 -0.512 0.282", "Si 2.610 -1.992 -0.022", "O 0.555 1.698 -0.101", "Si 0.778 3.324 0.153", "O 0.819 0.724 2.328", "Si 0.170 0.818 3.841", "F -1.307 -2.830 -2.092", "O -2.342 -0.872 -1.312", "O -0.719 0.868 -2.613", "O 0.721 -1.420 -3.134", "H 3.378 -2.425 1.170", "H 3.521 -1.862 -1.180", "H 1.544 -2.977 -0.311", "H -0.102 3.782 1.253", "H 0.424 4.007 -1.110", "H 2.194 3.586 0.501", "H 1.245 1.288 4.745", "H -0.300 -0.516 4.280", "H -0.949 1.787 3.856", "H 0.023 -2.030 -2.792", "H -0.254 1.295 -1.871", "H -1.844 -1.882 -1.686", "H -1.865 -0.164 -1.825", "H 0.831 -1.658 -4.067", "H -0.126 0.123 -2.880"], "saddle 4": ["F 1.696 1.518 0.834", "Si 1.682 0.669 -0.624", "F 3.229 0.197 -0.297", "F 1.841 1.986 -1.573", "O 0.037 0.388 -0.461", "Si -1.147 0.827 0.551", "O -2.478 0.001 0.111", "Si -2.898 -1.229 -0.904", "O -0.831 0.452 2.095", "Si 0.024 0.937 3.420", "O -1.459 2.416 0.449", "Si -1.102 3.841 -0.296", "F 2.625 -2.668 -1.509", "O 1.575 -1.797 1.015", "O 1.728 -0.522 -1.928", "O 0.315 -4.216 -1.622", "H -2.730 -0.807 -2.315", "H -2.046 -2.415 -0.642", "H -4.315 -1.562 -0.641", "H 1.296 0.189 3.512", "H 0.286 2.394 3.367", "H -0.806 0.632 4.610", "H -0.986 3.636 -1.759", "H 0.170 4.384 0.234", "H -2.206 4.784 -0.008", "H 1.984 -2.315 0.299", "H 0.857 -0.666 -2.329", "H -0.365 -3.625 -1.263", "H 2.249 -1.687 -1.727", "H 1.137 -3.687 -1.591", "H 0.641 -2.055 0.992"], "intermediate 5": ["F -2.185 -1.261 0.683", "Si -2.030 0.418 0.805", "F -3.719 0.574 0.828", "F -1.923 0.348 2.479", "O -0.349 0.381 0.520", "Si 0.819 -0.582 0.013", "O 1.681 -1.165 1.270", "Si 1.672 -1.186 2.919", "O 0.303 -1.821 -0.897", "Si -0.600 -3.192 -0.993", "O 1.836 0.284 -0.935", "Si 3.452 0.590 -1.101", "F -0.480 3.545 -0.461", "O -2.242 0.469 -1.146", "O -1.934 2.215 0.812", "O -0.275 1.725 -2.386", "H 2.932 -1.823 3.361", "H 1.595 0.197 3.449", "H 0.514 -1.969 3.412", "H -0.818 -3.786 0.346", "H 0.167 -4.155 -1.821", "H -1.891 -2.920 -1.662", "H 3.982 1.198 0.142", "H 4.181 -0.670 -1.384", "H 3.606 1.530 -2.233", "H -3.090 0.828 -1.451", "H -2.797 2.651 0.868", "H -0.268 2.498 -1.769", "H -1.173 2.898 0.155", "H 0.546 1.248 -2.163", "H -1.510 0.934 -1.663"], "saddle 5": ["F -1.826 -1.219 1.187", "Si -1.871 0.473 1.195", "F -3.515 0.349 1.003", "F -1.666 0.605 2.811", "O -0.357 0.523 0.485", "Si 0.761 -0.523 -0.016", "O 1.565 -1.175 1.238", "Si 1.626 -1.306 2.880", "O 0.168 -1.703 -0.951", "Si -0.658 -3.130 -0.940", "O 1.829 0.310 -0.929", "Si 3.458 0.599 -0.990", "F -0.679 3.556 -0.566", "O -2.395 0.309 -1.807", "O -2.017 2.179 0.855", "O -0.090 1.771 -2.578", "H 2.922 -1.931 3.228", "H 1.532 0.038 3.499", "H 0.512 -2.155 3.361", "H -0.524 -3.800 0.374", "H -0.057 -3.988 -1.989", "H -2.084 -2.904 -1.261", "H 3.909 1.207 0.284", "H 4.186 -0.671 -1.220", "H 3.691 1.532 -2.114", "H -3.097 0.975 -1.821", "H -2.906 2.547 0.964", "H -0.250 2.488 -1.929", "H -1.248 2.950 0.055", "H 0.676 1.296 -2.209", "H -1.593 0.796 -2.099"], "intermediate 6": ["F -1.767 -2.990 0.142", "Si -1.378 -1.434 0.462", "F -2.784 -0.941 -0.374", "F 0.003 -1.986 1.326", "O -0.429 -0.622 -0.630", "Si 1.134 -0.180 -0.663", "O 1.340 0.819 -1.923", "Si 0.669 1.280 -3.356", "O 1.547 0.633 0.675", "Si 1.873 0.523 2.286", "O 2.109 -1.460 -0.866", "Si 2.357 -3.051 -0.519", "F -0.116 3.284 1.843", "O -1.960 -0.668 1.831", "O -2.197 2.077 1.481", "O -2.981 1.699 -1.109", "H 0.427 0.093 -4.212", "H 1.616 2.201 -4.021", "H -0.617 1.977 -3.109", "H 2.638 1.729 2.673", "H 2.693 -0.684 2.548", "H 0.620 0.450 3.069", "H 2.744 -3.222 0.899", "H 1.142 -3.843 -0.817", "H 3.467 -3.511 -1.387", "H -2.117 1.117 1.695", "H -1.390 -0.779 2.608", "H -0.965 2.764 1.681", "H -2.464 2.082 0.527", "H -2.304 1.916 -1.769", "H -2.914 0.729 -0.990"], "saddle 6": ["F -1.747 1.152 -1.437", "Si -0.270 0.810 -2.187", "F -0.525 2.154 -3.182", "F -0.909 -0.282 -3.269", "O 0.120 -0.301 -0.947", "Si -0.522 -0.887 0.393", "O -0.495 0.239 1.587", "Si -1.516 1.105 2.555", "O 0.375 -2.146 0.904", "Si 1.869 -2.575 1.442", "O -2.040 -1.438 0.226", "Si -3.564 -1.160 -0.329", "F 0.399 2.394 -0.807", "O 1.378 0.749 -2.692", "O 3.331 0.320 -0.918", "O 1.952 1.699 0.824", "H -2.622 0.238 3.028", "H -2.076 2.252 1.802", "H -0.728 1.597 3.707", "H 2.842 -2.534 0.322", "H 1.785 -3.952 1.977", "H 2.314 -1.642 2.506", "H -4.062 0.150 0.152", "H -3.606 -1.215 -1.807", "H -4.423 -2.236 0.221", "H 1.591 1.413 -3.362", "H 3.416 -0.634 -0.772", "H 2.556 1.093 0.289", "H 2.622 0.423 -1.616", "H 1.441 1.129 1.427", "H 1.115 2.085 -0.037"], "saddle 7": ["F -1.924 0.533 -1.682", "Si -0.352 0.368 -2.275", "F -0.808 1.342 -3.581", "F -0.631 -1.070 -3.061", "O 0.159 -0.282 -0.780", "Si -0.379 -0.789 0.631", "O -0.467 0.478 1.681", "Si -1.474 0.949 2.912", "O 0.674 -1.863 1.252", "Si 2.227 -2.401 1.144", "O -1.833 -1.506 0.612", "Si -3.326 -1.665 -0.063", "F -0.173 2.380 -1.292", "O 1.304 0.596 -2.685", "O 3.092 0.917 -0.715", "O 1.295 2.356 0.555", "H -1.510 -0.096 3.963", "H -2.841 1.171 2.387", "H -0.925 2.208 3.460", "H 3.142 -1.441 1.807", "H 2.620 -2.560 -0.276", "H 2.297 -3.710 1.833", "H -3.226 -2.119 -1.467", "H -4.037 -2.698 0.728", "H -4.083 -0.395 0.021", "H 1.427 1.131 -3.480", "H 2.481 0.780 -1.494", "H 2.076 1.838 0.186", "H 3.853 1.405 -1.063", "H 0.837 1.747 1.173", "H 0.505 2.395 -0.433"], "intermediate 7": ["F 0.684 -1.459 1.589", "Si -0.190 -0.172 2.333", "F -1.550 -1.182 2.505", "F 0.337 -0.664 3.880", "O -0.811 0.277 0.650", "Si -0.588 -0.551 -0.725", "O -1.420 0.247 -1.881", "Si -1.233 0.878 -3.390", "O 0.965 -0.571 -1.216", "Si 2.524 -0.985 -0.912", "O -1.173 -2.062 -0.667", "Si -0.927 -3.610 -0.168", "F -1.063 1.137 2.965", "O 1.195 0.906 2.148", "O -1.431 2.654 0.482", "O 0.760 3.371 1.451", "H -0.266 2.002 -3.356", "H -0.742 -0.162 -4.327", "H -2.555 1.371 -3.838", "H 3.304 -0.670 -2.133", "H 3.070 -0.190 0.215", "H 2.648 -2.427 -0.608", "H 0.512 -3.956 -0.215", "H -1.453 -3.819 1.199", "H -1.666 -4.489 -1.106", "H 1.012 2.424 1.722", "H 1.945 0.484 1.709", "H -1.221 1.587 0.525", "H -1.552 2.911 -0.448", "H 1.414 3.642 0.789", "H -0.532 3.081 0.825"], "saddle 8": ["F 0.687 -1.452 1.586", "Si -0.181 -0.168 2.340", "F -1.541 -1.178 2.507", "F 0.349 -0.663 3.883", "O -0.809 0.284 0.649", "Si -0.584 -0.547 -0.728", "O -1.411 0.255 -1.882", "Si -1.233 0.875 -3.398", "O 0.970 -0.573 -1.212", "Si 2.528 -0.990 -0.908", "O -1.176 -2.054 -0.664", "Si -0.934 -3.607 -0.174", "F -1.056 1.138 2.969", "O 1.199 0.910 2.149", "O -1.440 2.637 0.481", "O 0.756 3.387 1.465", "H -0.250 1.986 -3.380", "H -0.767 -0.178 -4.333", "H -2.553 1.383 -3.833", "H 3.307 -0.680 -2.130", "H 3.076 -0.195 0.218", "H 2.647 -2.433 -0.602", "H 0.504 -3.955 -0.222", "H -1.461 -3.820 1.191", "H -1.675 -4.478 -1.118", "H 1.010 2.441 1.728", "H 1.951 0.488 1.712", "H -1.208 1.550 0.528", "H -1.559 2.894 -0.450", "H 1.411 3.665 0.807", "H -0.559 3.077 0.822"], "intermediate 8": ["F 1.851 1.825 -0.288", "Si 1.691 0.532 -1.379", "F 3.343 0.644 -1.743", "F 1.285 1.537 -2.663", "O 0.067 0.240 -0.916", "Si -0.935 0.800 0.199", "O -2.358 0.016 0.068", "Si -3.108 -1.243 -0.680", "O -0.372 0.593 1.713", "Si -0.390 -0.319 3.077", "O -1.248 2.388 0.014", "Si -0.577 3.881 0.179", "F 0.214 -2.801 -1.946", "O 2.279 -0.608 0.125", "O 1.622 -0.958 -2.349", "O 0.488 -2.444 0.693", "H -4.567 -1.070 -0.492", "H -2.791 -1.248 -2.128", "H -2.682 -2.527 -0.076", "H 0.937 -0.944 3.282", "H -0.680 0.576 4.225", "H -1.439 -1.363 3.002", "H 0.158 4.262 -1.049", "H 0.332 3.927 1.348", "H -1.689 4.840 0.390", "H 1.609 -1.311 0.403", "H 2.481 -1.248 -2.689", "H 0.848 -3.230 1.131", "H 0.862 -1.939 -2.140", "H 0.293 -2.722 -0.232", "H 2.478 -0.087 0.920"]}, "run_times": ["search by a learned potential (OrbMol-v2) plus a model of solvation (31 atoms): 878 s on 32 vCPUs (AMD EPYC).", "convergence of saddles, with the descents to their ends, by B3LYP-D4 in C-PCM water, in PySCF, 15 runs (31 atoms): 383 to 3,765 s each on 16 vCPUs (AMD EPYC, Intel Xeon).", "relaxation of the lowest candidates by B3LYP-D4 in C-PCM water, in PySCF, 12 runs (31 atoms): 57 to 893 s each on 16 vCPUs (AMD EPYC, Intel Xeon).", "vibrations by B3LYP-D4 in C-PCM water, in PySCF, 20 runs (31 atoms): 1,005 to 1,855 s each on 32 vCPUs (AMD EPYC, Intel Xeon).", "def2-TZVPD single points in PySCF, in four functionals in SMD water, and in ωB97M-V also in C-PCM and a vacuum, 25 runs (31 atoms): 817 to 1,963 s each on 8 vCPUs (AMD EPYC, Intel Xeon).", "search by a learned potential (OrbMol-v2) plus a model of solvation, 3 runs (10 to 21 atoms): 170 to 213 s each on 16 vCPUs (AMD EPYC, Intel Xeon).", "relaxation of the lowest candidates by B3LYP-D4 in C-PCM water, in PySCF, 2 runs (18 to 21 atoms): 395 to 678 s each on 8 vCPUs (AMD EPYC, Intel Xeon).", "vibrations by B3LYP-D4 in C-PCM water, in PySCF, 2 runs (18 to 21 atoms): 315 to 493 s each on 16 vCPUs (AMD EPYC).", "relaxation of the lowest candidates by B3LYP-D4 in C-PCM water, in PySCF, 3 runs (2 to 10 atoms): 12 to 149 s each on 4 vCPUs (AMD EPYC, Intel Xeon).", "vibrations by B3LYP-D4 in C-PCM water, in PySCF, 3 runs (2 to 10 atoms): 7 to 75 s each on 4 vCPUs (AMD EPYC, Intel Xeon).", "search by a learned potential (OrbMol-v2) plus a model of solvation, 2 runs (2 to 5 atoms): 11 to 22 s each on 4 vCPUs (AMD EPYC, Intel Xeon).", "def2-TZVPD single points in PySCF, in four functionals in SMD water, and in ωB97M-V also in C-PCM and a vacuum, 5 runs (2 to 21 atoms): 11 to 788 s each on 4 vCPUs (AMD EPYC, Intel Xeon)."]}